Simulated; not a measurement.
{"material": "amorphous Ga₀.₇Hf₀.₃O₁.₆₅ on Si₃Ge", "family": "amorphous insulators on silicon, germanium and other cubic channels", "design": {"channel": "Si3Ge", "host": "Ga", "guest": "Hf", "share": 0.3, "nitrogen": 0}, "what": "one periodic stack of amorphous Ga₀.₇Hf₀.₃O₁.₆₅ and Si₃Ge(001), with two interfaces", "formula": "Ga34Hf15Ge24O97Si64", "method": "A stack is periodic, with two abrupt interfaces on Si₃Ge(001), and has no native oxide, interlayer, hydrogen or fixed charge. The insulator has just enough extra anions to take the electrons of the faces' cut bonds. The channel is an unstrained, ordered cell of eight atoms, and not a random alloy. The insulator was melted and quenched between the faces by the learned potential PET-MAD, with every mass set to 25 u, under restraints that keep the channel whole, its back bonds free of anions, the anions apart and the film unpolarised. Then r²SCAN relaxed it for up to about eight steps at one k-point, with the channel's inner planes held, and lined up the two sides by the potentials at their atoms. The insulator's edges are medians over 6 cells of the glass alone, which PET-MAD quenched and r²SCAN relaxed. They are from PBE0 with 1/ε∞ of exact exchange, in one snapshot of PET-MAD's zero-point and 300 K vibrations. The channel's edges are HSE06's at r²SCAN's lattice, with the valence edge raised as spin–orbit coupling raises r²SCAN's. The code is our DFT code, but for the channel's lattice and spin–orbit shift and the glass's ε∞, which are VASP's.", "check_against_measurements": {"summary": "This method failed its check, against internal photoemission from one group on 12 channels and photoemission from seven groups on silicon. Between channels, a change in the insulator's conduction edge over the channel's valence edge was 0.68 eV off (root mean square), where 0.5 was allowed and predicting no change gives 0.70. A change of insulator was 0.69 eV off for electrons, against 0.64, and 0.87 for holes, against 0.92. Without silica, both were about twice as far off as predicting no change. Against internal photoemission, the conduction edges of insulators other than silica lay 0.5 eV too low on silicon, on average, and 0.5 eV too high on germanium. Barriers for holes were 0.7 eV too high on average, and Al₂O₃'s and HfO₂'s on silicon 0.9 to 2.3 eV too high. Nine of the alloy channels weren't compared, SiGe among them. The channel's gap, which the barrier for electrons subtracts, is unchecked, as are the density, the permittivity and the bonds.", "properties": {}}, "caveats": ["The potential feels no long-range field, and it sets where the ions near the interface end up, and so the interface's dipole. Melting eight pairs again in r²SCAN moved their mean barriers by up to 0.7 eV, and the standard errors leave that out.", "A stack has a gap if r²SCAN gives it over 0.3 eV at its one k-point. The others are averaged in, and the mean is unsound if they are the majority.", "By our own rule, a cell is partly crystallised if its cations' strongest Bragg peak is over half a perfect crystal's. Glassy ones have 0.15 to 0.4 of it, and some lie between.", "The hybrid's gaps of these glasses can miss those of real films by about 2 eV either way. Silica's is 9.9 eV against a measured 8.9 (Afanas'ev and Stesmans, 2000)."], "this_stack": {"electron_barrier_ev": 0.003, "hole_barrier_ev": 4.365, "r2scan_gap_at_one_k_point_ev": 0.042}, "mean_of_all_stacks": {"electron_barrier_ev": 0.221, "hole_barrier_ev": 4.148, "percent_with_a_gap": 50.0}, "partly_crystallised": false, "strongest_bragg_peak_of_the_cations": 0.255, "mean_atom_of_the_channel_faces": {"bonds_to_insulator_anions": 2.062, "bonds_to_insulator_cations": 0.0, "bonds_along_the_face": 0.0, "share_with_under_four_bonds": 0.0}, "largest_force_left_ev_angstrom": 0.134, "quench_ps": 13.8, "structure_from_learned_potential": {"lattice_angstrom": [[10.99, 0.0, 0.0], [0.0, 10.99, 0.0], [0.0, 0.0, 32.164]], "sites_fractional": [["Si", 0.9685, 0.9795, 0.4261], ["Si", 0.2713, 0.2603, 0.4352], ["Si", 0.0106, 0.5397, 0.4335], ["Si", 0.2295, 0.7287, 0.4297], ["Si", 0.5182, 0.0222, 0.4341], ["Si", 0.7235, 0.2222, 0.4286], ["Si", 0.4708, 0.4671, 0.4498], ["Si", 0.7782, 0.7633, 0.4348], ["Ge", 0.1219, 0.3769, 0.3934], ["Si", 0.3747, 0.1245, 0.3887], ["Ge", 0.1187, 0.8682, 0.3863], ["Si", 0.3777, 0.6113, 0.3911], ["Ge", 0.6094, 0.3732, 0.3887], ["Si", 0.8666, 0.1229, 0.3843], ["Ge", 0.6189, 0.8644, 0.3928], ["Si", 0.8764, 0.6318, 0.3852], ["Si", 0.9991, 0.2514, 0.345], ["Ge", 0.2495, 0.9983, 0.3442], ["Si", 0.9977, 0.7495, 0.3407], ["Ge", 0.249, 0.4974, 0.3444], ["Si", 0.4964, 0.2468, 0.3427], ["Ge", 0.7424, 0.9928, 0.3429], ["Si", 0.4946, 0.743, 0.3458], ["Ge", 0.7467, 0.4966, 0.3446], ["Si", 0.1236, 0.1264, 0.299], ["Si", 0.3764, 0.3736, 0.299], ["Si", 0.1236, 0.6264, 0.299], ["Si", 0.3764, 0.8736, 0.299], ["Si", 0.6236, 0.1264, 0.299], ["Si", 0.8764, 0.3736, 0.299], ["Si", 0.6236, 0.6264, 0.299], ["Si", 0.8764, 0.8736, 0.299], ["Si", 0.9986, 0.0014, 0.2572], ["Si", 0.2514, 0.2486, 0.2572], ["Si", 0.9986, 0.5014, 0.2572], ["Si", 0.2514, 0.7486, 0.2572], ["Si", 0.4986, 0.0014, 0.2572], ["Si", 0.7514, 0.2486, 0.2572], ["Si", 0.4986, 0.5014, 0.2572], ["Si", 0.7514, 0.7486, 0.2572], ["Ge", 0.1236, 0.3736, 0.2145], ["Si", 0.3764, 0.1264, 0.2145], ["Ge", 0.1236, 0.8736, 0.2145], ["Si", 0.3764, 0.6264, 0.2145], ["Ge", 0.6236, 0.3736, 0.2145], ["Si", 0.8764, 0.1264, 0.2145], ["Ge", 0.6236, 0.8736, 0.2145], ["Si", 0.8764, 0.6264, 0.2145], ["Si", 0.9986, 0.2486, 0.1708], ["Ge", 0.2514, 0.0014, 0.1708], ["Si", 0.9986, 0.7486, 0.1708], ["Ge", 0.2514, 0.5014, 0.1708], ["Si", 0.4986, 0.2486, 0.1708], ["Ge", 0.7514, 0.0014, 0.1708], ["Si", 0.4986, 0.7486, 0.1708], ["Ge", 0.7514, 0.5014, 0.1708], ["Si", 0.1236, 0.1264, 0.1281], ["Si", 0.3764, 0.3736, 0.1281], ["Si", 0.1236, 0.6264, 0.1281], ["Si", 0.3764, 0.8736, 0.1281], ["Si", 0.6236, 0.1264, 0.1281], ["Si", 0.8764, 0.3736, 0.1281], ["Si", 0.6236, 0.6264, 0.1281], ["Si", 0.8764, 0.8736, 0.1281], ["Si", 0.0003, 0.998, 0.085], ["Si", 0.2429, 0.2566, 0.0888], ["Si", 0.9971, 0.5025, 0.0849], ["Si", 0.2497, 0.7498, 0.0851], ["Si", 0.4983, 0.0024, 0.0873], ["Si", 0.7505, 0.2487, 0.0852], ["Si", 0.4976, 0.5031, 0.0867], ["Si", 0.7532, 0.7472, 0.0871], ["Ge", 0.1144, 0.3684, 0.0425], ["Si", 0.3736, 0.1381, 0.0503], ["Ge", 0.1231, 0.8685, 0.04], ["Si", 0.3757, 0.6271, 0.0433], ["Ge", 0.6195, 0.3739, 0.0443], ["Si", 0.8724, 0.1212, 0.0429], ["Ge", 0.6205, 0.8684, 0.047], ["Si", 0.8804, 0.6331, 0.0419], ["Si", 0.0161, 0.2161, 0.0004], ["Ge", 0.247, 0.0247, 0.0045], ["Si", 0.9779, 0.7703, 0.9943], ["Ge", 0.2619, 0.4826, 0.0013], ["Si", 0.4705, 0.2717, 0.0044], ["Ge", 0.756, 0.9758, 0.0008], ["Si", 0.5187, 0.7329, 0.0021], ["Ge", 0.7294, 0.522, 0.0023], ["O", 0.569, 0.0734, 0.8184], ["Ga", 0.6968, 0.5446, 0.5797], ["Ga", 0.423, 0.7721, 0.909], ["Hf", 0.3873, 0.6084, 0.5371], ["O", 0.4367, 0.3496, 0.859], ["O", 0.0955, 0.3028, 0.6231], ["O", 0.7193, 0.2648, 0.8733], ["Ga", 0.6389, 0.8062, 0.5553], ["Ga", 0.4432, 0.9155, 0.6213], ["O", 0.1569, 0.5714, 0.8531], ["O", 0.3647, 0.3262, 0.6329], ["O", 0.999, 0.9559, 0.5511], ["O", 0.6009, 0.2709, 0.6501], ["O", 0.3171, 0.0672, 0.6306], ["Ga", 0.035, 0.262, 0.9086], ["Hf", 0.5055, 0.5651, 0.7574], ["Ga", 0.6225, 0.9284, 0.8423], ["O", 0.7913, 0.9762, 0.8471], ["O", 0.553, 0.922, 0.7539], ["Ga", 0.6493, 0.1476, 0.6102], ["Hf", 0.7236, 0.8419, 0.7493], ["O", 0.2027, 0.2004, 0.475], ["Ga", 0.0552, 0.4449, 0.8354], ["O", 0.2666, 0.1999, 0.7023], ["O", 0.359, 0.6843, 0.7491], ["O", 0.1981, 0.2674, 0.9075], ["Hf", 0.5036, 0.0351, 0.937], ["O", 0.87, 0.8785, 0.4425], ["Ga", 0.8682, 0.639, 0.5194], ["Ga", 0.8205, 0.1472, 0.8484], ["O", 0.0295, 0.8044, 0.6244], ["Hf", 0.1601, 0.6542, 0.9112], ["O", 0.442, 0.5974, 0.6573], ["Ga", 0.1209, 0.2515, 0.6772], ["O", 0.1695, 0.6617, 0.6776], ["Hf", 0.9036, 0.152, 0.7388], ["Ga", 0.4311, 0.4751, 0.6185], ["O", 0.8011, 0.3139, 0.7264], ["O", 0.6148, 0.3093, 0.7956], ["O", 0.1202, 0.6355, 0.4484], ["O", 0.3771, 0.6149, 0.9017], ["O", 0.2612, 0.7348, 0.5384], ["O", 0.6823, 0.5388, 0.7858], ["O", 0.2939, 0.4928, 0.5814], ["Ga", 0.7058, 0.6344, 0.833], ["O", 0.256, 0.8131, 0.9025], ["O", 0.208, 0.0571, 0.8519], ["Ga", 0.9234, 0.8681, 0.8313], ["O", 0.3803, 0.5413, 0.4832], ["O", 0.706, 0.9604, 0.5419], ["O", 0.8136, 0.1065, 0.6097], ["Hf", 0.9828, 0.7701, 0.6805], ["O", 0.012, 0.0415, 0.4693], ["Hf", 0.2385, 0.2837, 0.7598], ["Ga", 0.2333, 0.3385, 0.5919], ["O", 0.8438, 0.3535, 0.6311], ["Ga", 0.4202, 0.8339, 0.7337], ["O", 0.8081, 0.9992, 0.7445], ["Hf", 0.4253, 0.1757, 0.665], ["Hf", 0.7851, 0.4524, 0.8936], ["O", 0.0078, 0.692, 0.5415], ["O", 0.2981, 0.8188, 0.6124], ["Ga", 0.3135, 0.7142, 0.6551], ["O", 0.3524, 0.1824, 0.796], ["O", 0.923, 0.4684, 0.7969], ["O", 0.2986, 0.8187, 0.4615], ["Ga", 0.7585, 0.4318, 0.4855], ["O", 0.4688, 0.8107, 0.9628], ["O", 0.7578, 0.6969, 0.567], ["O", 0.9601, 0.185, 0.5515], ["O", 0.1604, 0.3115, 0.8219], ["O", 0.8535, 0.2221, 0.798], ["O", 0.3765, 0.3732, 0.9868], ["Hf", 0.3057, 0.2157, 0.8641], ["O", 0.8373, 0.6055, 0.8659], ["O", 0.0803, 0.1693, 0.7637], ["O", 0.917, 0.5157, 0.4739], ["O", 0.6208, 0.5305, 0.8722], ["O", 0.3182, 0.9605, 0.7522], ["O", 0.4977, 0.759, 0.5289], ["Ga", 0.4553, 0.5131, 0.8658], ["O", 0.6535, 0.7856, 0.8134], ["O", 0.6171, 0.6322, 0.9871], ["O", 0.7905, 0.2787, 0.4694], ["O", 0.4967, 0.1626, 0.7257], ["Ga", 0.5664, 0.2334, 0.847], ["O", 0.5304, 0.1893, 0.9693], ["O", 0.9555, 0.2625, 0.9577], ["O", 0.8748, 0.76, 0.7867], ["Hf", 0.6158, 0.7089, 0.6629], ["O", 0.3381, 0.0158, 0.9595], ["O", 0.5303, 0.5259, 0.5756], ["O", 0.4614, 0.1394, 0.8873], ["O", 0.0325, 0.9707, 0.8019], ["Ga", 0.3601, 0.8676, 0.5115], ["O", 0.448, 0.9785, 0.5629], ["Ga", 0.0754, 0.1301, 0.8208], ["Ga", 0.3104, 0.0714, 0.5736], ["Ga", 0.1593, 0.9094, 0.7658], ["Ga", 0.7724, 0.3778, 0.7816], ["O", 0.9586, 0.6062, 0.7135], ["Ga", 0.1238, 0.5471, 0.7144], ["Ga", 0.5207, 0.3107, 0.7488], ["O", 0.6916, 0.5518, 0.6417], ["O", 0.3919, 0.3375, 0.4509], ["Hf", 0.1069, 0.8121, 0.5672], ["O", 0.1306, 0.3844, 0.7159], ["O", 0.2335, 0.2094, 0.5572], ["O", 0.5229, 0.8923, 0.8872], ["O", 0.2044, 0.5375, 0.9539], ["O", 0.1235, 0.1213, 0.9888], ["O", 0.5825, 0.8093, 0.6126], ["O", 0.6275, 0.1189, 0.4495], ["Ga", 0.953, 0.6171, 0.7717], ["O", 0.5983, 0.4727, 0.477], ["O", 0.8737, 0.8707, 0.9855], ["Ga", 0.174, 0.8938, 0.8594], ["O", 0.7852, 0.7866, 0.6898], ["O", 0.3797, 0.4092, 0.7558], ["O", 0.7582, 0.708, 0.4815], ["O", 0.1275, 0.587, 0.7717], ["O", 0.0366, 0.7135, 0.9531], ["O", 0.2207, 0.8109, 0.8103], ["O", 0.0287, 0.8182, 0.8715], ["O", 0.5861, 0.4379, 0.7173], ["Hf", 0.0997, 0.1083, 0.5154], ["Ga", 0.9356, 0.2403, 0.6056], ["O", 0.4411, 0.8231, 0.6772], ["O", 0.9785, 0.1472, 0.8689], ["O", 0.4177, 0.5874, 0.8155], ["O", 0.796, 0.4804, 0.5401], ["O", 0.5958, 0.7015, 0.7267], ["O", 0.9815, 0.1662, 0.6837], ["O", 0.5949, 0.1911, 0.5589], ["Hf", 0.7223, 0.3857, 0.6728], ["Ga", 0.856, 0.0317, 0.5591], ["Ga", 0.4567, 0.0599, 0.7722], ["O", 0.2223, 0.9721, 0.5364], ["Ga", 0.2597, 0.6483, 0.8026], ["O", 0.5455, 0.047, 0.6417], ["O", 0.0682, 0.8656, 0.7215], ["O", 0.9651, 0.3983, 0.8824], ["Ga", 0.5691, 0.0597, 0.5266], ["O", 0.6755, 0.9995, 0.9546], ["O", 0.4727, 0.9924, 0.4841], ["O", 0.7752, 0.4729, 0.9523]]}, "structure_after_r2scan": {"lattice_angstrom": [[10.99, 0.0, 0.0], [0.0, 10.99, 0.0], [0.0, 0.0, 32.164]], "sites_fractional": [["Si", 0.9747, 0.9821, 0.4231], ["Si", 0.2743, 0.2665, 0.4313], ["Si", 0.0148, 0.5434, 0.4299], ["Si", 0.2356, 0.7312, 0.427], ["Si", 0.5221, 0.0267, 0.431], ["Si", 0.7313, 0.224, 0.4247], ["Si", 0.4694, 0.4809, 0.445], ["Si", 0.7817, 0.7678, 0.4316], ["Ge", 0.1216, 0.3782, 0.3926], ["Si", 0.3761, 0.1259, 0.3875], ["Ge", 0.124, 0.8707, 0.3844], ["Si", 0.3823, 0.6134, 0.3889], ["Ge", 0.6217, 0.3681, 0.383], ["Si", 0.8727, 0.1242, 0.3816], ["Ge", 0.6198, 0.8656, 0.3923], ["Si", 0.879, 0.635, 0.3837], ["Si", 0.0018, 0.2539, 0.3436], ["Ge", 0.2524, 0.0011, 0.3426], ["Si", 0.0001, 0.7518, 0.3397], ["Ge", 0.2497, 0.498, 0.3439], ["Si", 0.4954, 0.2459, 0.3412], ["Ge", 0.7432, 0.9935, 0.3424], ["Si", 0.4978, 0.7451, 0.3448], ["Ge", 0.7519, 0.5017, 0.3425], ["Si", 0.1236, 0.1264, 0.299], ["Si", 0.3764, 0.3736, 0.299], ["Si", 0.1236, 0.6264, 0.299], ["Si", 0.3764, 0.8736, 0.299], ["Si", 0.6236, 0.1264, 0.299], ["Si", 0.8764, 0.3736, 0.299], ["Si", 0.6236, 0.6264, 0.299], ["Si", 0.8764, 0.8736, 0.299], ["Si", 0.9986, 0.0014, 0.2572], ["Si", 0.2514, 0.2486, 0.2572], ["Si", 0.9986, 0.5014, 0.2572], ["Si", 0.2514, 0.7486, 0.2572], ["Si", 0.4986, 0.0014, 0.2572], ["Si", 0.7514, 0.2486, 0.2572], ["Si", 0.4986, 0.5014, 0.2572], ["Si", 0.7514, 0.7486, 0.2572], ["Ge", 0.1236, 0.3736, 0.2145], ["Si", 0.3764, 0.1264, 0.2145], ["Ge", 0.1236, 0.8736, 0.2145], ["Si", 0.3764, 0.6264, 0.2145], ["Ge", 0.6236, 0.3736, 0.2145], ["Si", 0.8764, 0.1264, 0.2145], ["Ge", 0.6236, 0.8736, 0.2145], ["Si", 0.8764, 0.6264, 0.2145], ["Si", 0.9986, 0.2486, 0.1708], ["Ge", 0.2514, 0.0014, 0.1708], ["Si", 0.9986, 0.7486, 0.1708], ["Ge", 0.2514, 0.5014, 0.1708], ["Si", 0.4986, 0.2486, 0.1708], ["Ge", 0.7514, 0.0014, 0.1708], ["Si", 0.4986, 0.7486, 0.1708], ["Ge", 0.7514, 0.5014, 0.1708], ["Si", 0.1236, 0.1264, 0.1281], ["Si", 0.3764, 0.3736, 0.1281], ["Si", 0.1236, 0.6264, 0.1281], ["Si", 0.3764, 0.8736, 0.1281], ["Si", 0.6236, 0.1264, 0.1281], ["Si", 0.8764, 0.3736, 0.1281], ["Si", 0.6236, 0.6264, 0.1281], ["Si", 0.8764, 0.8736, 0.1281], ["Si", 0.0011, 0.9978, 0.0843], ["Si", 0.2449, 0.2548, 0.088], ["Si", 0.9978, 0.5024, 0.0842], ["Si", 0.2499, 0.7499, 0.0843], ["Si", 0.4993, 0.0021, 0.0866], ["Si", 0.7519, 0.248, 0.0846], ["Si", 0.4995, 0.5019, 0.086], ["Si", 0.7537, 0.7478, 0.0863], ["Ge", 0.117, 0.3687, 0.0412], ["Si", 0.3772, 0.1388, 0.0485], ["Ge", 0.1268, 0.8721, 0.038], ["Si", 0.3778, 0.6278, 0.0422], ["Ge", 0.6241, 0.3754, 0.0424], ["Si", 0.8744, 0.1207, 0.0411], ["Ge", 0.6231, 0.8709, 0.0449], ["Si", 0.8831, 0.6355, 0.0402], ["Si", 0.0193, 0.2165, 0.9989], ["Ge", 0.2493, 0.0302, 0.0022], ["Si", 0.9821, 0.7734, 0.9925], ["Ge", 0.2673, 0.4809, 0.0007], ["Si", 0.4741, 0.2744, 0.0029], ["Ge", 0.7619, 0.9745, 0.9979], ["Si", 0.5211, 0.7331, 0.0008], ["Ge", 0.7316, 0.5271, 0.0009], ["O", 0.5663, 0.0817, 0.8148], ["Ga", 0.7053, 0.5429, 0.5796], ["Ga", 0.4232, 0.7822, 0.9082], ["Hf", 0.3913, 0.6159, 0.5358], ["O", 0.4362, 0.3593, 0.8541], ["O", 0.0907, 0.3121, 0.6199], ["O", 0.7193, 0.2783, 0.8697], ["Ga", 0.6439, 0.8092, 0.5539], ["Ga", 0.4434, 0.9229, 0.6192], ["O", 0.1549, 0.5818, 0.8514], ["O", 0.3682, 0.3305, 0.6278], ["O", 0.0035, 0.9665, 0.5492], ["O", 0.6022, 0.2804, 0.6475], ["O", 0.3182, 0.0706, 0.6278], ["Ga", 0.0363, 0.27, 0.9078], ["Hf", 0.5047, 0.5743, 0.7558], ["Ga", 0.6202, 0.9384, 0.8403], ["O", 0.7873, 0.9901, 0.8432], ["O", 0.5523, 0.9328, 0.7487], ["Ga", 0.6505, 0.1586, 0.6084], ["Hf", 0.722, 0.8507, 0.7466], ["O", 0.2093, 0.2099, 0.4724], ["Ga", 0.0539, 0.454, 0.834], ["O", 0.2648, 0.2125, 0.6981], ["O", 0.3596, 0.6939, 0.7458], ["O", 0.1986, 0.2742, 0.9033], ["Hf", 0.5067, 0.043, 0.9357], ["O", 0.875, 0.8822, 0.4385], ["Ga", 0.8686, 0.6448, 0.5171], ["Ga", 0.8217, 0.1588, 0.8472], ["O", 0.0286, 0.8097, 0.6207], ["Hf", 0.1707, 0.6525, 0.9115], ["O", 0.4421, 0.6074, 0.6525], ["Ga", 0.1152, 0.2637, 0.6753], ["O", 0.1673, 0.67, 0.673], ["Hf", 0.9057, 0.1562, 0.7379], ["Ga", 0.4348, 0.4813, 0.6156], ["O", 0.8039, 0.3216, 0.7233], ["O", 0.6183, 0.3163, 0.7922], ["O", 0.1265, 0.637, 0.4444], ["O", 0.3764, 0.6236, 0.8997], ["O", 0.2635, 0.7416, 0.5348], ["O", 0.6803, 0.5492, 0.7834], ["O", 0.2959, 0.4997, 0.5782], ["Ga", 0.7038, 0.6451, 0.8309], ["O", 0.2565, 0.8185, 0.8996], ["O", 0.2096, 0.0651, 0.8458], ["Ga", 0.9207, 0.8866, 0.8267], ["O", 0.3875, 0.546, 0.4824], ["O", 0.7107, 0.9637, 0.5392], ["O", 0.8159, 0.1211, 0.6057], ["Hf", 0.9829, 0.7794, 0.6776], ["O", 0.0223, 0.0457, 0.4654], ["Hf", 0.2389, 0.2978, 0.7572], ["Ga", 0.2319, 0.3466, 0.5899], ["O", 0.83, 0.3735, 0.6214], ["Ga", 0.418, 0.8441, 0.7311], ["O", 0.8039, 0.008, 0.7394], ["Hf", 0.4234, 0.1835, 0.6626], ["Hf", 0.785, 0.4619, 0.8917], ["O", 0.0098, 0.7028, 0.537], ["O", 0.2983, 0.8251, 0.6087], ["Ga", 0.313, 0.7226, 0.6527], ["O", 0.3538, 0.1948, 0.7916], ["O", 0.9258, 0.475, 0.7932], ["O", 0.3084, 0.8206, 0.4581], ["Ga", 0.7628, 0.4389, 0.4807], ["O", 0.4711, 0.8123, 0.9614], ["O", 0.7614, 0.698, 0.5647], ["O", 0.959, 0.196, 0.5465], ["O", 0.1618, 0.3235, 0.8186], ["O", 0.8553, 0.2292, 0.7955], ["O", 0.3803, 0.374, 0.9836], ["Hf", 0.3079, 0.2228, 0.8611], ["O", 0.8386, 0.611, 0.8614], ["O", 0.0838, 0.1853, 0.7599], ["O", 0.9219, 0.5195, 0.4703], ["O", 0.62, 0.5411, 0.8699], ["O", 0.3164, 0.9718, 0.7485], ["O", 0.5035, 0.7644, 0.5261], ["Ga", 0.4552, 0.5217, 0.864], ["O", 0.6503, 0.796, 0.8103], ["O", 0.6178, 0.6336, 0.9834], ["O", 0.7954, 0.2854, 0.4649], ["O", 0.4968, 0.1726, 0.722], ["Ga", 0.5666, 0.2422, 0.8442], ["O", 0.5339, 0.1974, 0.9659], ["O", 0.957, 0.2665, 0.9564], ["O", 0.8741, 0.7742, 0.7825], ["Hf", 0.6169, 0.7184, 0.661], ["O", 0.3406, 0.0181, 0.9565], ["O", 0.5367, 0.5291, 0.5725], ["O", 0.4634, 0.1484, 0.8844], ["O", 0.0212, 0.9917, 0.7939], ["Ga", 0.3637, 0.8731, 0.509], ["O", 0.4463, 0.983, 0.5595], ["Ga", 0.0757, 0.1429, 0.8178], ["Ga", 0.3086, 0.0769, 0.5712], ["Ga", 0.1563, 0.9226, 0.7629], ["Ga", 0.7759, 0.3855, 0.7794], ["O", 0.9594, 0.6174, 0.7109], ["Ga", 0.125, 0.5609, 0.7124], ["Ga", 0.5232, 0.32, 0.746], ["O", 0.692, 0.5618, 0.6402], ["O", 0.3953, 0.3494, 0.4431], ["Hf", 0.109, 0.8197, 0.5646], ["O", 0.1343, 0.3981, 0.712], ["O", 0.2323, 0.2162, 0.5552], ["O", 0.5203, 0.9016, 0.8845], ["O", 0.2086, 0.5298, 0.9519], ["O", 0.1261, 0.1239, 0.9836], ["O", 0.5838, 0.8173, 0.6096], ["O", 0.6332, 0.1228, 0.4434], ["Ga", 0.9524, 0.6279, 0.77], ["O", 0.6065, 0.481, 0.4652], ["O", 0.8776, 0.8708, 0.9795], ["Ga", 0.1748, 0.903, 0.8586], ["O", 0.7833, 0.7964, 0.6861], ["O", 0.3829, 0.4202, 0.7522], ["O", 0.7617, 0.7132, 0.4783], ["O", 0.1282, 0.6002, 0.7691], ["O", 0.046, 0.7178, 0.9511], ["O", 0.2157, 0.8233, 0.8074], ["O", 0.0238, 0.8419, 0.8669], ["O", 0.5862, 0.4477, 0.7133], ["Hf", 0.1023, 0.1183, 0.5124], ["Ga", 0.9309, 0.259, 0.6002], ["O", 0.4399, 0.8323, 0.6739], ["O", 0.9807, 0.1588, 0.8661], ["O", 0.4148, 0.5975, 0.8134], ["O", 0.7946, 0.4872, 0.5351], ["O", 0.5955, 0.7096, 0.7237], ["O", 0.9763, 0.1781, 0.6816], ["O", 0.5985, 0.1956, 0.5558], ["Hf", 0.724, 0.3942, 0.671], ["Ga", 0.8591, 0.0417, 0.5567], ["Ga", 0.456, 0.0694, 0.769], ["O", 0.2251, 0.9799, 0.5318], ["Ga", 0.2568, 0.6601, 0.8017], ["O", 0.5454, 0.056, 0.6378], ["O", 0.0703, 0.8771, 0.717], ["O", 0.965, 0.4055, 0.8805], ["Ga", 0.5708, 0.0609, 0.526], ["O", 0.6779, 0.0023, 0.952], ["O", 0.4797, 0.9983, 0.4811], ["O", 0.7778, 0.48, 0.9499]]}, "definitions": "The barrier for holes is the channel's valence edge less the insulator's, and that for electrons is the insulator's conduction edge less the channel's. By our own rule, the glass's valence edge passes over one filled level for every 20 anions, which in oxides usually puts it 0.2 to 0.7 eV under the highest, and with nitrogen can put it further. Its conduction edge passes over up to as many empty levels that are spread over fewer than ten atoms.", "run_times": ["r²SCAN and HSE06 on the channel's crystal in our DFT code (8 atoms): 120 s on 16 vCPUs (Intel Xeon).", "melt, quench and vibrations of the glass with PET-MAD, 6 runs (114 atoms): 2,426 to 3,129 s each on 4 vCPUs (AMD EPYC).", "r²SCAN relaxation of the glass in our DFT code, 6 runs (114 atoms): 169 to 341 s each on 16 vCPUs (AMD EPYC, Intel Xeon).", "levels of the glass in our DFT code, once with HSE06 and twice with dielectric-dependent PBE0, 6 runs (114 atoms): 512 to 925 s each on 16 vCPUs (AMD EPYC, Intel Xeon).", "melt and quench of the insulator on the channel with PET-MAD, 10 runs (234 atoms): 522 to 1,609 s each on 16 vCPUs (AMD EPYC, Intel Xeon).", "r²SCAN relaxation of the stack in our DFT code, 10 runs (234 atoms): 173 to 796 s each on 16 vCPUs (AMD EPYC, Intel Xeon)."]}